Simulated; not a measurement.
{"title": "Infrared bands before and after a step. BH₃(g) → BH₂* + H*, at two bonded surface atoms (bare Si and bare Si) on otherwise H-covered Si(110)", "sort": "dissociative adsorption", "process": "epitaxy on Si from the vapour, or its doping, pretreatment or contamination", "equation": "BH₃(g) → BH₂* + H*", "surface": "H-covered Si(110): unreconstructed. Each dangling bond bears H, except at the reacting site. The site is two bonded surface atoms (Si and Si), which are bare. What it costs to uncover a site isn't counted. In the equation, * marks a group on the surface.", "molecules": ["borane"], "series": [{"series": "dissociative adsorption, as the reaction changes (crystal: Si; face: (110); cover of the other sites: H; at two bonded surface atoms (bare Si and bare Si))", "what_changes": "the reaction", "here": "BH₃(g) → BH₂* + H*"}, {"series": "dissociative adsorption, as the face changes (reaction: BH₃(g) → BH₂* + H*; crystal: Si; cover of the other sites: H)", "what_changes": "the face", "here": "(110), at two bonded surface atoms (bare Si and bare Si)"}, {"series": "dissociative adsorption, as the crystal changes (reaction: BH₃(g) → BH₂* + H*; face: (110); cover of the other sites: H; site: two bonded surface atoms)", "what_changes": "the crystal", "here": "Si, at two bonded surface atoms (bare Si and bare Si)"}, {"series": "dissociative adsorption, as the site changes (reaction: BH₃(g) → BH₂* + H*; crystal: Si; face: (110); cover of the other sites: H)", "what_changes": "the site", "here": "at two bonded surface atoms (bare Si and bare Si)"}, {"series": "dissociative adsorption, as the site's atoms change (reaction: BH₃(g) → BH₂* + H*; crystal: Si; face: (110); cover of the other sites: H; site: two bonded surface atoms)", "what_changes": "the site's atoms", "here": "at two bonded surface atoms (bare Si and bare Si)"}], "method": {"structures": "The slab has 5 atomic layers, and was built at the bulk's r²SCAN+rVV10 lattice constants. Its lowest layer is held, as is the underside's ending of H. The top's reconstruction and cover were chosen, and weren't tested against others. A learned potential (or in a few steps a rule) proposed the step's product, and r²SCAN+rVV10 in our DFT code relaxed it and the surface before the step. Lower forms may exist. The periodic cell is 11.53 by 10.87 Å at 90°, with about 10 Å of vacuum along z. For this record each method relaxed all but the 24 held atoms again, in that same cell, by our quasi-Newton optimiser on VASP's forces, to 0.015 eV/Å unless a doubt says otherwise.", "dft": "Plane-wave PAW DFT in VASP 6.6.1, with a cutoff of 520 eV, a 2×2 mesh of k-points shifted from Γ by 0.5 and 0.5 of a step, Gaussian smearing of 0.02 eV, a dipole correction, and no spin unless a note says so. A value is r²SCAN+rVV10's unless it names another method.", "vibrations": "Each method's force constants are from central differences of its forces, at ±0.03 Å, or ±0.015 Å for an H on C, N, O, F or another H. Only the atoms whose positions are listed move: the added and the reacting groups, some other groups whose bond to H the step stretches, shortens or turns, and some of the atoms that hold them. The others are held in place, and atoms that a translation of the slab relates share their constants.", "bands": "A band gathers nearby modes with one assignment, and gives their summed intensity and their mean wavenumber, weighted by the intensities of r²SCAN+rVV10's modes. Another method's modes, and those with every moving H replaced by D, are matched by overlap, and left out where that is poor. Modes under 300 cm⁻¹ aren't given, nor the slab's own, nor most that are dark because like groups move out of phase. A band's coupling is the kinetic energy that the held neighbours would have as free masses, as a share of its own. It's stated from 4%, where the band is less sure, and the band is left out from 8%, or from 30% for a ligand's own motion. Some that are given still lie among the slab's own phonons, and would mix with them.", "assignments": "Our code makes the assignments, by each bond's share of the potential energy and the bends' kinetic energies. Shares are rough for bends, and for bonds in a ring or a bridge, so a name with a share under half is unsure too. “On” lists a group's bonded neighbours, and a dash says nothing of a bond's order. Symmetric and antisymmetric compare a bridge's bonds to like atoms, and otherwise the like bonds of the atom that is named first. A force constant is the Cartesian one between the bond's two atoms, along the bond, and not a valence one.", "intensities": "An intensity is the usual double-harmonic one, per mole of cells, for only the named directions of the field. The normal one is from the slope of the whole cell's dipole, so it includes the slab's screening, and is that for a field in the vacuum. That slope is found from the forces in fields of ±0.1 V/Å. The in-plane one sums both directions, from PBEsol's Born charges by perturbation theory, with no dipole correction. These are rough on so few k-points, and what their sum misses zero by is taken off the slab's own heavy atoms. No in-plane one is given for a structure with spin, a gap under 0.5 eV or Born charges that failed our checks, where a band that looks weak may be strong for a field along the surface.", "anharmonicity": "“With anharmonicity” is an estimate for stretches of H, which takes each bond as a Morse oscillator whose exponent is from DFT's forces at ±0.06 Å, with one exponent for all of a carbon's H. It's rough for hydrogen-bonded groups."}, "known_errors": ["Against 31 measured bands of groups on semiconductors, r²SCAN+rVV10's wavenumbers (with anharmonicity for stretches of H, and otherwise harmonic) are a median 0.6% off, or 12 cm⁻¹, with 12 too high. 30 are within 6%, and the worst is 7% off. Of 23 differences of 20 cm⁻¹ or more between like bands, 23 have the right sign, and their median error is 30%. That passed our marks, which were a median of 2.5%, nine in ten within 6%, four signs in five, and differences to 50%.", "Intensities weren't checked on surfaces. In 21 measured bands of 8 small gases, r²SCAN+rVV10's are a median 18% off, and lie between 0.7 and 1.6 times the measured ones, which are themselves unsure by 10 to 20%.", "On 10 structures, letting one more shell of atoms move moved the bands above 1200 cm⁻¹ by a median of under 0.1% (at most 0.9%), and moved or split the lower ones by a median 0.7% (at most 7.4%). The former's intensities of over 10 km/mol changed by a median of under 1% (at most 87%).", "On 10 structures, a cutoff of 800 eV with finer grids (or on a metal a finer k-mesh and semicore shells) moved the bands above 1200 cm⁻¹ by a median 0.4% (at most 0.9%), and moved or split the lower ones by a median 0.2% (at most 2.1%). The former's intensities of over 10 km/mol changed by a median 3% (at most 25%).", "Wavenumbers are unscaled, and are for this one structure at rest, with its periodic images moving in phase. Overtones, Fermi resonances, line widths, temperature, other conformers and sites, and coupling to groups that are held are all left out."], "before_the_step": {"moving_atoms": "Si₂H₂", "modes_given": "6 of 12", "bands": [{"assignment": "Si–H stretch of SiH on three Si", "at": "Si4 Si8", "modes": 2, "harmonic_per_cm": {"r²SCAN+rVV10": 2135, "rev-vdW-DF2": 2058, "PBEsol": 2072}, "range_per_cm": [2132, 2141], "with_anharmonicity_per_cm": 2055, "harmonic_with_D_per_cm": 1535, "bond_Å": {"r²SCAN+rVV10": 1.496, "rev-vdW-DF2": 1.509, "PBEsol": 1.51}, "force_constant_eV_per_Å2": 15.7}, {"assignment": "bend of SiH on three Si", "at": "Si4 Si8", "modes": 4, "harmonic_per_cm": {"r²SCAN+rVV10": 625, "rev-vdW-DF2": 602, "PBEsol": 588}, "range_per_cm": [616, 641], "harmonic_with_D_per_cm": 466}], "agreement": "rev-vdW-DF2's wavenumbers lie a mean 3.6% below r²SCAN+rVV10's. PBEsol's wavenumbers lie a mean 4.4% below r²SCAN+rVV10's.", "positions_Å": "Si4 1.95 2.67 13.61; Si8 3.84 6.81 13.62; H75 1.90 3.56 14.81; H78 3.86 5.91 14.82"}, "after_the_step": {"moving_atoms": "BSi₄H₅", "modes_given": "15 of 30", "bands": [{"assignment": "antisymmetric B–H stretch of BH₂ on Si", "at": "B83", "modes": 1, "harmonic_per_cm": {"r²SCAN+rVV10": 2663, "rev-vdW-DF2": 2603}, "with_anharmonicity_per_cm": 2564, "harmonic_with_D_per_cm": 1989, "normal_intensity_km_per_mol": {"r²SCAN+rVV10": 1.0, "rev-vdW-DF2": 0.8}, "bond_Å": {"r²SCAN+rVV10": 1.192, "rev-vdW-DF2": 1.199}, "force_constant_eV_per_Å2": 22.3}, {"assignment": "symmetric B–H stretch of BH₂ on Si", "at": "B83", "modes": 1, "harmonic_per_cm": {"r²SCAN+rVV10": 2565, "rev-vdW-DF2": 2506}, "with_anharmonicity_per_cm": 2466, "harmonic_with_D_per_cm": 1858, "normal_intensity_km_per_mol": {"r²SCAN+rVV10": 34, "rev-vdW-DF2": 31}, "bond_Å": {"r²SCAN+rVV10": 1.194, "rev-vdW-DF2": 1.202}, "force_constant_eV_per_Å2": 22.1}, {"assignment": "Si–H stretch of SiH on three Si", "at": "Si2 Si4 Si8", "modes": 3, "harmonic_per_cm": {"r²SCAN+rVV10": 2163, "rev-vdW-DF2": 2090}, "range_per_cm": [2147, 2180], "with_anharmonicity_per_cm": 2083, "harmonic_with_D_per_cm": 1555, "bond_Å": {"r²SCAN+rVV10": 1.492, "rev-vdW-DF2": 1.505}, "force_constant_eV_per_Å2": 16.0}, {"assignment": "scissor of BH₂ on Si", "at": "B83", "modes": 1, "harmonic_per_cm": {"r²SCAN+rVV10": 1128, "rev-vdW-DF2": 1097}, "harmonic_with_D_per_cm": 863}, {"assignment": "wag of BH₂ on Si", "at": "B83", "modes": 1, "harmonic_per_cm": {"r²SCAN+rVV10": 872, "rev-vdW-DF2": 839}, "harmonic_with_D_per_cm": 691, "normal_intensity_km_per_mol": {"r²SCAN+rVV10": 1.7, "rev-vdW-DF2": 1.6}}, {"assignment": "Si–B stretch of BH₂ on Si", "at": "B83", "mixed_with": "motion of the slab's own bonds (15%)", "modes": 1, "harmonic_per_cm": {"r²SCAN+rVV10": 674, "rev-vdW-DF2": 659}, "harmonic_with_D_per_cm": 626, "normal_intensity_km_per_mol": {"r²SCAN+rVV10": 1.3, "rev-vdW-DF2": 1.3}, "bond_Å": {"r²SCAN+rVV10": 1.964, "rev-vdW-DF2": 1.969}, "force_constant_eV_per_Å2": 12.5}, {"assignment": "bend of SiH on three Si", "at": "Si2 Si4 Si8", "mixed_with": "rock of BH₂ on Si (14%)", "modes": 7, "harmonic_per_cm": {"r²SCAN+rVV10": 619, "rev-vdW-DF2": 600}, "range_per_cm": [605, 648], "harmonic_with_D_per_cm": 474}], "agreement": "rev-vdW-DF2's wavenumbers lie a mean 2.8% below r²SCAN+rVV10's, and it agrees on the order of 3 of 3 pairs of bands 20 to 200 cm⁻¹ apart.", "positions_Å": "Si2 3.85 1.36 13.62; Si4 1.92 2.70 13.62; Si5 5.82 2.71 13.64; Si8 3.83 6.84 13.62; H75 1.90 3.58 14.83; H78 3.80 5.99 14.85; B83 5.28 3.24 15.45; H84 3.84 0.47 14.82; H85 4.49 4.10 15.68; H86 5.65 2.54 16.35"}, "difference_spectrum": {"about": "r²SCAN+rVV10's harmonic spectrum of the moving groups alone, after the step less before, for a field along the normal, with Gaussian lines 20 cm⁻¹ wide at half height. These are its largest peaks above 950 cm⁻¹ that come from the bands given, each as the km/mol of one line of the same height. A band that only shifts makes a loss beside a gain, though one of the two can be too low or too weak to be listed. Gases aren't included. Nor are any groups that were held, whose intensities can change by as much or more, as an adsorbate screens or turns them.", "peaks": [{"per_cm": 2565, "gain": 34, "mostly": "symmetric B–H stretch of BH₂ on Si"}, {"per_cm": 2180, "mostly": "Si–H stretch of SiH on three Si"}, {"per_cm": 2158, "mostly": "Si–H stretch of SiH on three Si"}, {"per_cm": 2138, "mostly": "Si–H stretch of SiH on three Si"}, {"per_cm": 1128, "mostly": "scissor of BH₂ on Si"}]}, "notes": ["PBEsol gives no values after the step. It relaxed to another structure than r²SCAN+rVV10's, in which Si2–B83 formed."], "run_times": ["r²SCAN+rVV10 relaxation in VASP, after a rough warm-up in PBEsol, 2 runs (82 to 86 atoms): 321 to 603 s each on 32 vCPUs (AMD EPYC).", "r²SCAN+rVV10 force constants and dipole derivatives by finite differences in VASP, after a rough warm-up in PBEsol, 4 runs (82 to 86 atoms): 1,916 to 4,218 s each on 32 vCPUs (AMD EPYC).", "r²SCAN+rVV10 forces in two fields along the normal in VASP, after a rough warm-up in PBEsol, 2 runs (82 to 86 atoms): 356 to 540 s each on 32 vCPUs (AMD EPYC).", "rev-vdW-DF2 relaxation in VASP, after a rough warm-up in PBEsol, 2 runs (82 to 86 atoms): 1,021 to 1,419 s each on 16 vCPUs (AMD EPYC).", "rev-vdW-DF2 force constants and dipole derivatives by finite differences in VASP, after a rough warm-up in PBEsol, 3 runs (82 to 86 atoms): 2,431 to 6,960 s each on 16 vCPUs (AMD EPYC).", "rev-vdW-DF2 forces in two fields along the normal in VASP, after a rough warm-up in PBEsol, 2 runs (82 to 86 atoms): 441 to 443 s each on 16 vCPUs (AMD EPYC).", "PBEsol relaxation in VASP, after a rough warm-up in PBEsol, 2 runs (82 to 86 atoms): 325 to 555 s each on 16 vCPUs (AMD EPYC).", "PBEsol force constants and dipole derivatives by finite differences in VASP, after a rough warm-up in PBEsol, 3 runs (82 to 86 atoms): 1,509 to 3,645 s each on 16 vCPUs (AMD EPYC, Intel Xeon).", "PBEsol Born charges by perturbation theory in VASP, after a rough warm-up in PBEsol, 2 runs (82 to 86 atoms): 869 to 1,225 s each on 16 vCPUs (AMD EPYC).", "PBEsol forces in two fields along the normal in VASP, after a rough warm-up in PBEsol, 2 runs (82 to 86 atoms): 242 to 525 s each on 16 vCPUs (AMD EPYC)."]}